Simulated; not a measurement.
{"film": "amorphous Ga–Zn oxide (Ga:Zn = 1:5)", "defect": "one added H", "method": "Plane-wave PAW DFT in VASP 6.6.1, with the potentials In_d, Ga_d_GW, Zn, O and H, at 450 eV, in a periodic amorphous cell of about 72 metal atoms, made self-consistent at the one k-point (¼, ¼, ¼). Each run begins with a rough one in PBEsol, which in a charged cell gives a BRMIX warning, as it starts from neutral atoms. Every run is a single point at a structure that r²SCAN relaxed in our DFT code, in a cell that a learned potential had quenched. A defect's structure is a minimum from a search about one site. It needn't be the lowest there, nor its charge the stable one. The cell has one defect for about 100 O, and a uniform background cancels any charge. Its O are matched to the perfect film's by the least movement, which also names any vacant site, and a distance from the defect is from the nearest of that site and its H. r²SCAN and LAK are meta-GGAs, and HSE06 is a screened hybrid. A quadrupole coupling, as NMR sees it, is C_Q = eQV_zz/h, where V_zz is the largest principal value in size of the electric field gradient at the nucleus, with the atoms at rest and no spin. η is that tensor's asymmetry, from 0 to 1, and near 1 the sign of C_Q means little. Q is 2.85783 for ²H, −25.58 for ¹⁷O, 772 for ¹¹⁵In, 107 for ⁷¹Ga and 122 for ⁶⁷Zn, in mb (Pyykkö, Mol. Phys. 116, 1328, 2018), the last good to 8%. The cores are frozen, so their polarisation is left out. The atoms described are any H, any hydroxyl's O, the nearest metal to any H on metal and, where electrons are trapped, the nearby metal or pair of metals whose spheres gain most s electrons in r²SCAN. Beside an H, those must also match the metals that hold the electrons in our DFT code. If that leaves no O or no metal, the most changed one is added, which is that within 4 Å whose 1s level the defect moves most, up or down. In, Ga and Zn count as bonded to O within 2.65, 2.35 and 2.5 Å, and to H within 2.45, 2.2 and 2.25, and H to O within 1.3.", "film's_making": "The film is modelled by 7 cubic, periodic and stoichiometric cells of 150 atoms, with no surface and no hydrogen of their own. A learned potential cooled each from a melt, at 30 K/ps from 1,900 to 700 K, at no pressure. Most compositions were cooled more slowly, but those like this one then tend to crystallise. 1 more of this film's cells was dropped for beginning to crystallise. r²SCAN relaxed the cells to zero pressure, though a cube keeps a shear stress of about 1 GPa, and aged them: it put a vacancy (neutral, and +2) or a proton at each O, or a hydride beside each metal atom, relaxed, undid that and relaxed again, and kept any form that was over 0.04 eV lower with no O–O or metal–metal bond. A wider search can still find lower ones. A sputtered or ALD film isn't made so, and its structure may differ.", "known_errors": "Against PySCF's r²SCAN with all electrons in 11 small molecules, the gradients at In, Ga and Zn were on average 10 to 12% too small with the usual potentials, and 2 to 4% with semicore ones, which free the next s and p shells. With either they were about 4% too small at O, and 3% too large at H. In four cells of amorphous InGaZnO₄, semicore potentials raised In's by 10%, Ga's by 9% and Zn's by 4%. No value here is corrected for that. In five defects' cells with the usual potentials, a cutoff of 600 eV or four k-points moved an element's in r²SCAN by under 1% on average. No larger cell was tried, and no second code has repeated a film.", "lab_check": "Against seven measured couplings of Zn, Ga and O in crystalline oxides and hydroxides, r²SCAN's median miss was 20%, which misses our bar of 15%, LAK's 20% and HSE06's 18%. r²SCAN's were 20 to 26% too small at three Ga, 43% at the one Zn, and up to 17% too large at three O. With semicore potentials, which we tried afterwards, its median miss was 18%. We found none at In or H, or in a film.", "series": "Quadrupole couplings: added H atoms in amorphous Ga–Zn oxide (Ga:Zn = 1:5)", "cell": {"name": "cell 4, site 130", "atoms_with_no_defect": "Ga12 Zn60 O78", "side_Å": 12.46, "film's_density_g/cm³": 5.27}, "charge": "+1", "hydrogen_is": "a hydroxyl", "atoms_within_4_Å_of_the_defect_or_described_below,_by_their_numbers_in_this_cell,_xyz_in_Å": "H 150: 0.00 0.00 0.00; O 74: 0.39 -0.89 -0.02; Zn 49: 2.23 -0.60 0.85; Zn 52: -0.34 -1.54 -1.92; Ga 11: -0.75 -2.31 1.12; O 82: -2.61 1.11 0.38; Zn 65: -1.92 0.24 2.17; O 89: -0.60 -1.16 2.63; O 133: 3.00 0.73 -0.37; O 81: -1.62 -2.61 -0.50; Zn 70: -2.56 1.22 -1.59; O 109: -0.96 2.10 -2.33; O 130: -2.35 -0.72 -2.23; O 106: 0.33 -0.37 -3.34; Zn 41: -1.81 2.79 1.00; O 145: 2.31 -0.07 2.73; O 148: 0.54 -3.58 1.04; O 101: -1.56 2.02 2.78; Zn 23: 3.33 -0.51 -1.82; O 128: -0.49 3.87 0.17; O 83: 2.64 -2.45 -1.72", "about_this_form": ["A wider search in r²SCAN has since found a lower form at this site and charge."], "nuclei": [{"nucleus": "²H of atom 150", "is": "a hydroxyl's H", "neighbours_(and_how_many_O_each_metal_has)": "nearest O at 0.970 and 2.86 Å; its O has Zn at 2.06 Å (4 O), Zn at 2.14 Å (5 O), Ga at 2.15 Å (5 O)", "C_Q_MHz": {"r²SCAN": 0.296, "LAK": 0.296, "HSE06": 0.297}, "η": {"r²SCAN": 0.02, "LAK": 0.02, "HSE06": 0.02}}, {"nucleus": "¹⁷O of atom 74", "is": "a hydroxyl's O", "neighbours_(and_how_many_O_each_metal_has)": "Zn at 2.06 Å (4 O), Zn at 2.14 Å (5 O), Ga at 2.15 Å (5 O); H at 0.970 Å", "from_the_defect_Å": 0.97, "in_the_perfect_film": "Ga at 1.85 Å (4 O), Zn at 1.93 Å (4 O), Zn at 1.93 Å (4 O)", "moved_from_there_Å": 0.18, "in_the_perfect_film_in_r²SCAN": {"C_Q_MHz": 4.31, "η": 0.43}, "C_Q_MHz": {"r²SCAN": -6.55, "LAK": -6.82, "HSE06": -6.58}, "η": {"r²SCAN": 0.35, "LAK": 0.32, "HSE06": 0.36}}, {"nucleus": "⁷¹Ga of atom 11", "is": "the most changed metal within 4 Å", "neighbours": "O at 1.81, 1.86, 1.91, 2.07 and 2.15 Å; nearest metal Ga at 2.79 Å", "from_the_defect_Å": 2.67, "in_the_perfect_film": "O at 1.82, 1.85, 1.85 and 1.88 Å; nearest metal Zn at 2.92 Å", "moved_from_there_Å": 0.34, "in_the_perfect_film_in_r²SCAN": {"C_Q_MHz": 9.6, "η": 0.47}, "C_Q_MHz": {"r²SCAN": 23.3, "LAK": 23.7, "HSE06": 24.1}, "η": {"r²SCAN": 0.3, "LAK": 0.3, "HSE06": 0.3}}], "other_atoms_within_4_Å": {"columns": "the atom (and its neighbours), its distance from the defect in Å, C_Q in MHz in the perfect film in r²SCAN, the same here in r²SCAN, LAK and HSE06, and η here in r²SCAN", "rows": ["Zn 49 (4 O) 2.46 18.6 -14.1 -14.4 -14.7 0.19", "Zn 52 (5 O, was 4 O) 2.49 -20.6 -17.7 -18.1 -18.2 0.81", "O 82 (Zn4) 2.86 -1.54 -1.38 -1.26 -1.47 0.81", "Zn 65 (4 O) 2.90 22.3 25.1 25.5 25.3 0.42", "O 89 (Ga2Zn2) 2.94 -2.50 2.71 2.61 2.77 0.93", "O 133 (Zn4) 3.11 3.11 3.07 2.83 3.17 0.02", "O 81 (Ga2Zn2, was Ga2Zn) 3.11 -4.66 -3.64 -3.48 -3.81 0.79", "Zn 70 (4 O) 3.26 12.5 13.6 13.9 14.0 0.69", "O 109 (GaZn2) 3.29 5.66 5.53 5.05 5.75 0.14", "O 130 (GaZn3) 3.32 -2.71 -2.63 -2.48 -2.73 0.94", "O 106 (GaZn2, was GaZn3) 3.38 4.00 4.76 4.40 4.94 0.44", "Zn 41 (4 O) 3.48 -21.9 -21.4 -21.6 -22.4 0.96", "O 145 (Zn4) 3.58 2.72 2.82 2.54 2.93 0.34", "O 148 (GaZn2) 3.76 4.04 4.44 4.18 4.59 0.21", "O 101 (Zn4) 3.77 1.59 1.49 1.47 1.48 0.74", "Zn 23 (4 O) 3.83 -16.9 -17.7 -18.0 -18.5 0.94", "O 128 (Zn4) 3.91 2.34 2.36 2.20 2.43 0.44", "O 83 (Zn4) 3.99 -1.52 1.32 1.25 -1.33 0.97"]}, "run_times": ["r²SCAN ground state, with core levels and field gradients, in VASP, 2 runs (150 to 151 atoms): 479 to 489 s each on 16 vCPUs (AMD EPYC, Intel Xeon).", "LAK ground state, with core levels and field gradients, in VASP (151 atoms): 336 s on 16 vCPUs (AMD EPYC).", "HSE06 ground state, with core levels and field gradients, in VASP (151 atoms): 2,901 s on 16 vCPUs (AMD EPYC)."]}